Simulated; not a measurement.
{"formula": "NpPd2Ge2", "space_group": "I4/mmm", "property": "altermagnetism and spin splitting", "method": {"name": "r²SCAN", "program": "dft", "known_error": "Its classing of a given order agreed with a second analysis for all 137 antiferromagnets in our tests, so it is as sure as the calculated order and structure."}, "notes": ["These values belong to the calculated collinear order, which may well not be the real one, and another order would have others.", "In the calculated order, spins are opposed in half of the Np–Np pairs at 4.29 Å and in half at 5.93 Å. The real crystal's pattern can be another.", "The values leave out spin–orbit coupling.", "The remaining notes are on the crystal's structure and ground state.", "A partly filled 5f shell has several states in r²SCAN, and a calculation can end in one that is up to 0.1 eV per atom above the lowest, with another gap and another ranking of the magnetic orders. In our tests, r²SCAN's volumes for metals with moments on uranium, plutonium or americium ran from 6% too small to 15% too large.", "The moments on neptunium are the spins alone, without the orbital moment, which opposes the spin and is usually as large or larger. The real moments on neptunium, and their order, may be quite different, and in many such metals they vanish.", "DFT can miss strong correlation in the 5f bands of neptunium, so the real states at the Fermi level may be quite different.", "r²SCAN can give a metal moments that are too large, or that the real one lacks, and can choose the wrong order."], "caution": "The crystal's structure or ground state is in some doubt; see the notes after the results.", "structure": {"cell": {"a": 4.288, "c": 10.184}, "sites": [["Np", "2a", 0, 0, 0], ["Pd", "4d", 0, 0.5, 0.25], ["Ge", "4e", 0, 0, 0.3797]], "relaxed_in": "r²SCAN", "starting_structure": "a calculated one from the Materials Project"}, "values": {"is_altermagnet": false, "largest_spin_moment_within_a_sphere_μB": 3.84}, "ground_state": {"method": "r²SCAN", "program": "dft", "energy_above_hull_meV_per_atom": 0, "magnetic_order": "antiferromagnetic"}, "notes_on_the_results": {"notes": ["It isn't an altermagnet, since a translation takes one spin's atoms to the other's, which makes the two spins' bands the same at every k-point. None of the orders that were searched is one.", "The remaining notes are on the crystal's structure and ground state.", "In its magnetic order, a distortion strains the crystal by up to 0.7% and shifts atoms by up to 0.01 Å, which is averaged out in the structure that is given."]}}